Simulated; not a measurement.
{"formula": "AgBiF4", "space_group": "P4/mmm", "property": "band gap under pressure", "method": {"name": "r²SCAN, from cells of slightly less and more volume with the shape and atoms relaxed, at 0 K", "program": "dft", "known_error": "In our tests of r²SCAN on nine mostly stiff crystals without moments, the gap's dE/d ln V was on average 1.0 eV from the measured one and its dE/dP 7 meV per GPa, though a soft crystal's error per GPa can be many times that."}, "notes": ["The slopes leave out spin–orbit coupling, which can change them.", "The remaining notes are on the crystal's structure and ground state.", "r²SCAN puts Cu's and Ag's filled d levels too high, so such a compound's gap is typically 1 to 2 eV too narrow, and can close.", "With spin–orbit coupling a gap in r²SCAN is usually too narrow, so it needn't be nearer the real one than the gap without."], "values": {"gap_slope_with_pressure_meV_per_GPa": -26.3, "gap_slope_with_log_volume_eV": 2.09, "least_direct_gap_slope_with_log_volume_eV": 1.84, "hydrostatic_bulk_modulus_GPa": 79.4}, "structure": {"cell": {"a": 3.957, "c": 5.816}, "sites": [["Ag", "1a", 0, 0, 0], ["Bi", "1d", 0.5, 0.5, 0.5], ["F", "4i", 0, 0.5, 0.2734]], "relaxed_in": "r²SCAN", "starting_structure": "a calculated one, made by putting other elements into a structure from the Materials Project or the Crystallography Open Database and relaxing it with the learned potential PET-OMat"}, "ground_state": {"method": "r²SCAN", "program": "dft", "energy_above_hull_meV_per_atom": 19, "band_gap_eV": 2.41, "band_gap_with_spin_orbit_eV": 1.92, "magnetic_order": "none"}, "notes_on_the_results": {"notes": ["With 2% less and more volume (steps of 0.02 in ln V), and the shape and atoms relaxed, the pressure changes by +1.67 and −1.51 GPa, which is a bulk modulus of 79.4 GPa. Each 1% of volume changes a by 0.25% and c by 0.51%.", "The r²SCAN gap changes by −42 meV when squeezed and by +42 meV when stretched, so dE/d ln V is 2.09 eV and dE/dP is −26.3 meV per GPa.", "The least direct gap changes by −37 meV when squeezed and by +37 meV when stretched, so its dE/d ln V is 1.84 eV and its dE/dP is −23.2 meV per GPa."]}, "run_times": {"this_property": ["r²SCAN relaxation in a fixed cell, 5 runs (6 atoms, 392 k-points): from 8 s (1 step) to 18 s (3 steps) on 4 vCPUs (AMD EPYC), summing to 53 s.", "r²SCAN single point with band energies, 3 runs (6 atoms, 96 k-points, bands at 43 k-points): 7 to 8 s each on 4 vCPUs (AMD EPYC), summing to 23 s.", "Together these used 5.1 vCPU-minutes."]}}